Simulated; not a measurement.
{"formula": "BaSr3O4", "space_group": "Cmmm", "property": "thermal expansion", "method": {"name": "the quasi-harmonic approximation to first order (Grüneisen's relation), by finite displacements in r²SCAN", "program": "The DFT code for the forces and stresses, with our own scripts for the phonons and their sums", "known_error": "In our test of r²SCAN on 31 insulators without moments, mostly simple and all bonded in three dimensions, the mean coefficient near 300 K was typically 9% from the measured one, and nine in ten were within 20%, while the seven whose axes were compared, all uniaxial, were typically 1 × 10⁻⁶/K off along an axis and 4 at worst, which a crystal that expands more may exceed."}, "notes": ["The phonons are frozen waves at 2 special wavevectors, in supercells of up to 32 atoms, with the crystal pulled and pushed by up to 0.8%.", "The modes and the stiffness are kept as at 0 K, so above 300 K a real crystal's coefficient usually rises further than these do.", "The full quasi-harmonic approximation, which lets the crystal soften as it swells, tends to overshoot in insulators. Here the full approximation takes each frequency as a straight line in the strain. In our test on seven cubic crystals, a fifth to a third of its rise over the first-order value came from that simplification.", "The listed modes are at the volume of 0 K, and their Grüneisen parameters are for pressure from all sides. A single mode's is less sure than a group's, above all at a low frequency.", "Left out are defects, melting and other changes of phase, and any anharmonicity beyond the modes' shift with strain.", "A mean coefficient is over the directions, and at one temperature unless a range is named. The bulk moduli are Reuss's bound. Those at 0 and 300 K are the static lattice's at those temperatures' volumes, so they have only the softening that comes from swelling. The modes are grouped by frequency, and their Grüneisen parameters are weighted by heat capacity. Those, the thermal pressures and any compliances are at the volume of 0 K with zero-point motion, and the mean coefficient is the thermal pressure over three times the modulus there.", "Wavevectors q are in the reciprocal axes of the conventional cell.", "The remaining notes are on the crystal's structure and ground state.", "The gap in r²SCAN is typically 20 to 30% too narrow, by our tests."], "caution": "Some of these results are doubtful; see the notes after them.", "values": {"mean_linear_expansion_at_300_K_1e-6_per_K": 13.5, "expansion_by_axis_at_300_K_1e-6_per_K": {"a": 12.0, "b": 14.1, "c": 14.2}, "thermal_pressure_by_axis_at_300_K_MPa_per_K": {"a": 3.3, "b": 3.5, "c": 3.5}, "compliances_at_0_K_per_TPa": {"S11": 7.89, "S22": 7.23, "S33": 8.02, "S12": -1.67, "S13": -2.4, "S23": -1.68}, "mean_linear_expansion_by_temperature_1e-6_per_K": {"100 K": 8.3, "200 K": 12.3, "300 K": 13.5, "400 K": 13.9, "500 K": 14.2, "700 K": 14.4, "1000 K": 14.5, "1300 K": null}, "mean_linear_expansion_from_300_to_1000_K_1e-6_per_K": 14.3, "fully_quasi_harmonic_expansion_at_300_K_1e-6_per_K": 14.4, "mean_gruneisen_parameter_at_300_K": 1.68, "mean_frequency_by_half_of_the_modes_cm-1": {"lower": 122, "upper": 282}, "gruneisen_parameter_by_half_of_the_modes": {"lower": 1.7, "upper": 1.7}, "part_of_mean_expansion_by_half_of_the_modes_1e-6_per_K": {"lower": 7.2, "upper": 6.2}, "thermal_pressure_at_300_K_MPa_per_K": 3.5, "zero_point_swelling_percent_of_volume": 0.61, "volume_at_300_K_Å3_per_atom": 18.46, "density_at_300_K_g_per_cm3": 5.22, "static_bulk_modulus_GPa": 88, "bulk_modulus_at_0_K_GPa": 86, "bulk_modulus_at_300_K_GPa": 83, "heat_capacity_at_constant_pressure_at_300_K_J_per_K_mol_atoms": 23.2, "specific_heat_at_300_K_J_per_g_K": 0.4, "calculated_wavevectors": [{"at": "q = (1/2, 0, 1/4)", "percent_of_zone": 50.0, "modes_as_cm-1_and_gruneisen_parameter": [[75, 0.4], [76, 0.4], [92, 2.3], [92, 2.1], [106, 0.5], [125, 2.1], [133, 2.1], [144, 1.9], [145, 2.6], [147, 2.1], [164, 1.6], [171, 1.53], [188, 1.83], [201, 2.27], [213, 2.25], [222, 1.66], [250, 1.87], [263, 1.51], [272, 1.49], [282, 1.83], [297, 1.51], [368, 1.02], [397, 0.98], [414, 1.15]]}, {"at": "q = (0, 1/2, 1/4)", "percent_of_zone": 50.0, "modes_as_cm-1_and_gruneisen_parameter": [[67, 2.1], [68, 2.2], [92, 1.8], [100, 1.4], [108, 1.2], [114, 1.5], [124, 2.1], [132, 1.9], [141, 1.4], [171, 2.3], [173, 1.59], [173, 1.76], [193, 2.61], [201, 1.9], [208, 1.94], [235, 1.52], [254, 2.07], [263, 1.91], [269, 1.78], [284, 1.64], [335, 0.98], [345, 1.04], [374, 1.17], [441, 1.12]]}]}, "structure": {"cell": {"a": 7.45, "b": 10.521, "c": 3.715}, "sites": [["Ba", "2a", 0, 0, 0], ["Sr", "2b", 0.5, 0, 0], ["Sr", "4f", 0.25, 0.25, 0.5], ["O", "4h", 0.261, 0, 0.5], ["O", "4i", 0, 0.255, 0]], "relaxed_in": "r²SCAN", "starting_structure": "a calculated one from the Alexandria database"}, "ground_state": {"method": "r²SCAN", "program": "dft", "energy_above_hull_meV_per_atom": 26, "magnetic_order": "none"}, "notes_on_the_results": {"notes": ["As a check, a set that samples the zone more coarsely (2 special wavevectors, in supercells of up to 16 atoms) gives a mean coefficient of 13.2 × 10⁻⁶/K and a mean Grüneisen parameter of 1.64, both at 300 K. Along an axis the two sets' coefficients differ by up to 0.7 × 10⁻⁶/K. Both sets were chosen by the learned potentials PET-OMAD and PET-MAD, which give 17.3 and 13.8 × 10⁻⁶/K for the mean coefficient at 300 K, on structures that the potentials relaxed and DFT didn't.", "By 1300 K its length along an axis has changed by over 1.7%, beyond which this first-order theory isn't trusted. At face value, and if the crystal stays solid, its mean coefficient is 14.6 × 10⁻⁶/K at 1300 K, which isn't counted as a result.", "In the coarser set of wavevectors, the Grüneisen parameters of the groups of modes differ by up to 0.13, and their mean frequencies by up to 4%.", "No mode at these wavevectors has a negative Grüneisen parameter.", "In DFT the crystal has no imaginary mode at the wavevectors that were calculated for these numbers, near the volume that zero-point motion gives it. It is stable throughout the zone in the learned potentials PET-OMAD, PET-MAD and PET-OMat, on structures that the potentials relaxed and DFT didn't.", "A separate calculation of its harmonic spectrum, by frozen waves, found no imaginary mode at its own wavevectors.", "The remaining notes are on the crystal's structure and ground state.", "Learned potentials relaxed some other structures of this formula and put them higher, and DFT didn't calculate them, so one may still be lower."]}, "run_times": {"this_property": ["The learned potential PET-OMAD, relaxation, and quasi-harmonic phonons in supercells (8-atom unit cell): 75 s on 4 vCPUs (Intel Xeon).", "The learned potential PET-MAD, relaxation, and quasi-harmonic phonons in supercells (8-atom unit cell): 92 s on 4 vCPUs (Intel Xeon).", "The learned potential PET-OMat, relaxation, and quasi-harmonic phonons in supercells (8-atom unit cell): 73 s on 4 vCPUs (Intel Xeon).", "r²SCAN single point, 80 runs: from 8 s (8 atoms, 144 k-points) to 58 s (16 atoms, 60 k-points) on 4 vCPUs (Intel Xeon), summing to 46 min.", "r²SCAN single point, 84 runs (32 atoms): from 10 s (32 k-points) to 51 s (36 k-points) on 16 vCPUs, summing to 35 min.", "Together these used 13 vCPU-hours."]}}